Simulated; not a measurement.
{"formula": "SrNi2TeO6", "space_group": "R3", "property": "relaxed structure and formation energy", "method": {"name": "r²SCAN+U (U = 2.4 eV on Ni)", "program": "our DFT code", "known_error": "On oxides and halides with a U in our tests, it missed measured formation enthalpies by 0.03 eV per atom and volumes by 1% on average. Its competing phases and elements may have used any of our builds. Put on one zero, their energies agreed within 0.13 meV per atom in nine of ten, but about one magnetic run in fifty ended in another state."}, "notes": ["A learned potential took the relaxation's first steps, and DFT finished it. No distortion of lower symmetry was looked for, except any that an order of spins or orbitals brings, so the crystal may be unstable against one.", "The values with spin–orbit coupling rest on a further run, with no atom moved and the spins started along c. All the others leave it out.", "The hull is built from a list of measured and predicted phases of these elements, in the same method. Most of those were relaxed by a learned potential and then loosely by DFT, which in a few left the potential's cell as it was.", "The energies of the metals with a U, and of O₂, F₂ and Cl₂, each have a shift that is fitted to measured formation enthalpies.", "A label such as Ni1 counts that element's sites, in the structure's order.", "The formation energy is relative to fcc Sr (ferromagnetic in r²SCAN, unlike the real metal; the moments lower that metal by about 8 meV per Sr atom), Ni's fitted energy, trigonal Te and O₂'s fitted energy.", "Its gap is called direct or indirect in the zone of the magnetic cell, which is twice as large as the crystal's primitive cell and folds its bands.", "In our tests on oxides of divalent Mn or Ni, the gap in r²SCAN with a U was mostly too narrow, by up to 1.8 eV.", "r²SCAN+U can choose the wrong magnetic order, or give one to a crystal that really has none."], "structure": {"cell": {"a": 5.451, "c": 13.595}, "sites": [["Sr", "3a", 0, 0, 0], ["Ni", "3a", 0, 0, 0.2462], ["Ni", "3a", 0, 0, 0.5446], ["Te", "3a", 0, 0, 0.749], ["O", "9b", 0.0182, 0.6286, 0.4918], ["O", "9b", 0.1165, 0.3644, 0.3212]], "relaxed_in": "r²SCAN+U (U = 2.4 eV on Ni)", "before_relaxation": {"source": "a calculated one from the Open Quantum Materials Database", "space_group": "R3", "cell": {"a": 5.41, "c": 13.591}, "sites": [["Sr", "3a", 0, 0, 0], ["Ni", "3a", 0, 0, 0.246], ["Ni", "3a", 0, 0, 0.5448], ["Te", "3a", 0, 0, 0.7495], ["O", "9b", 0.0146, 0.6303, 0.493], ["O", "9b", 0.1157, 0.3607, 0.3215]]}}, "values": {"formation_energy_eV_per_atom": -1.644, "energy_above_hull_meV_per_atom": 107, "band_gap_eV": 2.35, "gap_is_direct": true, "least_direct_gap_eV": 2.35, "density_g_per_cm3": 6.1, "volume_Å3_per_atom": 11.66, "magnetic_order": "antiferromagnetic", "kind_of_order_is_decided_in_this_method": true, "net_moment_μB_per_formula_unit": 0.0, "formation_energy_with_spin_orbit_eV_per_atom": -1.637, "band_gap_with_spin_orbit_eV": 2.35, "dimensions_of_bonding": 3, "is_polar": true, "nearest_neighbours_Å": {"Te–O": 1.93, "Ni–O": 2.03, "Sr–O": 2.38}, "neighbours": {"Sr": "9 O (3 at 2.38, 3 at 2.80 and 3 at 2.88 Å) [3 more O at 3.09 Å]", "Ni1": "6 O (3 at 2.03 and 3 at 2.15 Å) [NiO₆ octahedron, angles 80 to 97°]", "Ni2": "6 O (3 at 2.10 and 3 at 2.20 Å)", "Te": "6 O (3 at 1.93 and 3 at 1.95 Å) [TeO₆ octahedron, angles 81 to 98°]", "O1": "1 Te at 1.93 Å, 2 Ni at 2.15 and 2.20 Å and 2 Sr at 2.80 and 2.88 Å", "O2": "1 Te at 1.95 Å, 2 Ni at 2.03 and 2.10 Å and 1 Sr at 2.38 Å"}, "shortest_distances_of_other_pairs_Å": {"Ni–Ni": 3.18, "Sr–Ni": 3.35}, "lowest_mixture_of_other_formulas": [{"formula": "Ni3TeO6", "space_group": "R3", "share_of_atoms": 0.5, "formation_energy_eV_per_atom": -1.263, "structure_is_from": "the Materials Project"}, {"formula": "Sr2NiTeO6", "space_group": "I4/m", "share_of_atoms": 0.5, "formation_energy_eV_per_atom": -2.227, "structure_is_from": "the Materials Project"}], "energy_above_that_mixture_meV_per_atom": 101}, "repeats": [{"of": "relaxation and ground state", "report": ["VASP relaxed SrNi₂TeO₆ again in r²SCAN+U, from our DFT code's structure but with its own starting spins, with VASP's own PAW files. Our DFT code's values are in brackets.", "It has space group R3, with a = 5.446 Å (5.451 Å), c = 13.579 Å (13.595 Å), and no atom shifted by more than 0.005 Å within the cell.", "Formation energy: −1.652 eV per atom (−1.644).", "Volume: 11.63 Å³ per atom (11.66).", "Gap: 2.42 eV (2.35).", "Net moment: 0.00 μB per formula unit (0.00).", "Largest site moment: 1.72 μB (1.70).", "VASP's U acts within its atomic spheres, on other orbitals than our DFT code's, so the codes differ more than they would without a U. VASP's fitted energies for Ni and O were matched to our DFT code's results, so the formation energies agree partly by construction.", "Magnetism: ferrimagnetic, with no net moment. Its opposed Ni moments are equal, as in an antiferromagnet, and it counts as ferrimagnetic only because no symmetry relates their sites. Spins are opposed in all of the Ni1–Ni2 pairs at 3.18 Å and in all at 4.05 Å. The moments within atomic spheres, whose radii are about 0.4 of each atom's shortest bond and so grow with it, are Ni1 1.72, Ni2 −1.72 μB.", "No state is clearly lower than this one, of those found from nine collinear starts. On the structure relaxed from parallel spins, rougher runs with fewer k-points give the states these energies in meV per Ni, by the share of Ni1–Ni2 pairs that are opposed: 1/3 at 3.18 Å and none at 4.05 Å, −3.8; none at 3.18 Å and all at 4.05 Å, −2.7; 1/3 at 3.18 Å and all at 4.05 Å, −2.2; 2/3 at 3.18 Å and all at 4.05 Å, −2.1; this order (all at 3.18 Å and all at 4.05 Å), −1.9; parallel, 0. With the full k-points, and relaxed only where that promised a gain, this state lies 1.9 meV per Ni below parallel spins. Relaxing this order promised next to no gain, so its structure is the one to which the parallel start relaxed. The list leaves out further states, from −1.7 up."], "run_times": {"this_calculation": ["The learned potential PET-OMat, finite-difference Hessian to precondition DFT's relaxation (10 atoms): 12 s on 4 vCPUs (AMD EPYC)."]}}], "notes_on_the_results": {"notes": ["Through its 9 O, Sr shares faces with 1 Ni and 1 Te, edges with 6 Ni and 3 Te, and corners with 6 Sr and 3 Ni. Through its 6 O, Ni1 shares a face with 1 Sr, edges with 3 Sr and 3 Ni, and corners with 6 Te. Through its 6 O, Ni2 shares a face with 1 Te, edges with 3 Sr and 3 Ni, and corners with 3 Sr and 3 Te. Through its 6 O, Te shares faces with 1 Sr and 1 Ni, edges with 3 Sr, and corners with 9 Ni.", "The crystal lies 107 meV per atom above another structure of this formula, one from our own calculations in space group C2/m. That structure has a formation energy of −1.751 eV per atom and 13.8 Å³ per atom, and is listed with 10 atoms in its primitive cell. On its own mesh of k-points, that structure's gap is 2.8 eV in r²SCAN+U (a full calculation may find another magnetic order, and a gap that differs by about 1 eV).", "Occupations of the d shells' natural orbitals, out of 1 for each spin, with U = 2.4 eV on Ni: Ni1, majority 1.00 × 3, 0.99 × 2 and minority 1.00 × 3, 0.13 × 2; Ni2, majority 1.00 × 5 and minority 1.00 × 2, 0.99, 0.14 × 2."]}, "run_times": {"relaxation_and_ground_state": ["The learned potential PET-OMat, first guess at the structure, which DFT may not use (10 atoms): 10 s on 4 vCPUs (AMD EPYC).", "Our DFT code, r²SCAN+U single point, 9 runs: from 5 s (10 atoms, 98 k-points, light settings) to 18 s (10 atoms, 7×7×7 k-mesh, spin-polarised) on 4 vCPUs (AMD EPYC), summing to 86 s.", "Our DFT code, r²SCAN+U single point, 7 runs (spin-polarised): from 9 s (20 atoms, 54 k-points, light settings) to 66 s (20 atoms, 200 k-points) on 16 vCPUs, summing to 2.1 min.", "Our DFT code, r²SCAN+U relaxation (10 atoms, 98 k-points, spin-polarised, 6 steps): 10 s on 16 vCPUs (AMD EPYC).", "Our DFT code, r²SCAN+U single point with band energies, 3 runs (20 atoms, spin-polarised): from 12 s (24 k-points, bands at 11 k-points) to 65 s (200 k-points, bands at 150 k-points) on 16 vCPUs (AMD EPYC), summing to 2.0 min.", "Our DFT code, r²SCAN+U+SOC single point with band energies (20 atoms, 24 k-points, bands at 11 k-points): 21 s on 16 vCPUs (AMD EPYC).", "Together these used 81 vCPU-minutes."]}}